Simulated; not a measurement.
{"formula": "C18H12F4MnN2O6", "space_group": "P-1", "property": "relaxed structure and formation energy", "method": {"name": "r²SCAN+rVV10", "program": "dft", "known_error": "On molecular and organic crystals with hydrogen in our tests, none with a Hubbard U, it put 14 formation energies 0.1 eV per atom below their measured enthalpies, and made volumes 5% too small, on average. Its competing phases and elements may have used one too. Put on one zero, their energies agreed within 0.13 meV per atom in nine of ten, but about one magnetic run in fifty ended in another state."}, "notes": ["The hull is built from a list of measured and predicted phases of these elements, in the same method. Most of those were relaxed by a learned potential and then loosely by DFT, which in a few left the potential's cell as it was.", "In our tests the cohesive energies of 22 transition metals missed by 0.4 eV per atom on average, and a compound carries its elements' errors in proportion.", "The formation energy leaves out zero-point energy, which matters with so much hydrogen.", "An organic compound can lie far above the hull and still keep, since its bonds change only over high barriers.", "The groups are judged by their atoms' distances, and leave out bonds to metals.", "A label such as H1 counts that element's sites, in the structure's order.", "Our list of phases has no other structure of this formula, so none was compared.", "Without a U, the gap in r²SCAN+rVV10 of a compound with moments on an open d shell can be several times too narrow.", "r²SCAN+rVV10 can choose the wrong magnetic order, or give one to a crystal that really has none."], "caution": "Some of these results are doubtful; see the notes after them.", "structure": {"cell": {"a": 6.893, "b": 7.869, "c": 8.135, "alpha": 93.4, "beta": 109.57, "gamma": 87.85}, "sites": [["N", "2i", 0.0023, 0.1905, 0.8024], ["H", "2i", 0.128, 0.7692, 0.6283], ["H", "2i", 0.1245, 0.3757, 0.9958], ["H", "2i", 0.1276, 0.5972, 0.8002], ["H", "2i", 0.1264, 0.9723, 0.412], ["H", "2i", 0.3428, 0.868, 0.9012], ["H", "2i", 0.3866, 0.9336, 0.0928], ["Mn", "1a", 0, 0, 0], ["C", "2i", 0.0009, 0.436, 0.5632], ["C", "2i", 0.0695, 0.7289, 0.4917], ["C", "2i", 0.0677, 0.8454, 0.3702], ["C", "2i", 0.0703, 0.3484, 0.8561], ["C", "2i", 0.0717, 0.4731, 0.7437], ["C", "2i", 0.3676, 0.1977, 0.267], ["C", "2i", 0.4343, 0.3548, 0.3871], ["C", "2i", 0.4616, 0.3518, 0.5635], ["C", "2i", 0.4738, 0.5056, 0.3254], ["O", "2i", 0.1779, 0.1673, 0.2147], ["O", "2i", 0.285, 0.8703, 0.9959], ["O", "2i", 0.5049, 0.1115, 0.2307], ["F", "2i", 0.4258, 0.2083, 0.6282], ["F", "2i", 0.4511, 0.5137, 0.1561]], "relaxed_in": "r²SCAN+rVV10", "before_relaxation": {"source": "a measured one from the Crystallography Open Database", "space_group": "P-1", "cell": {"a": 7.136, "b": 8.079, "c": 8.522, "alpha": 90.55, "beta": 109.29, "gamma": 95.35}, "sites": [["N", "2i", 0.0091, 0.1939, 0.8047], ["H", "2i", 0.0857, 0.768, 0.5952], ["H", "2i", 0.0941, 0.3948, 0.957], ["H", "2i", 0.1028, 0.587, 0.7662], ["H", "2i", 0.1026, 0.9599, 0.3932], ["H", "2i", 0.2575, 0.8549, 0.8934], ["H", "2i", 0.3022, 0.8144, 0.0588], ["Mn", "1a", 0, 0, 0], ["C", "2i", 0.0027, 0.4385, 0.5649], ["C", "2i", 0.0522, 0.7327, 0.4843], ["C", "2i", 0.055, 0.8497, 0.3598], ["C", "2i", 0.0593, 0.3595, 0.846], ["C", "2i", 0.0604, 0.4767, 0.7295], ["C", "2i", 0.3633, 0.2204, 0.2529], ["C", "2i", 0.4306, 0.3684, 0.3768], ["C", "2i", 0.4657, 0.3388, 0.5448], ["C", "2i", 0.4726, 0.5321, 0.3366], ["O", "2i", 0.1824, 0.1779, 0.1987], ["O", "2i", 0.2766, 0.8927, 0.9915], ["O", "2i", 0.4984, 0.1554, 0.2094], ["F", "2i", 0.4379, 0.1832, 0.5972], ["F", "2i", 0.442, 0.5577, 0.1728]]}}, "values": {"formation_energy_eV_per_atom": -0.539, "energy_above_hull_meV_per_atom": 283, "cohesive_energy_eV_per_atom": 5.2, "band_gap_eV": 1.26, "gap_is_direct": false, "least_direct_gap_eV": 1.3, "density_g_per_cm3": 1.93, "volume_Å3_per_atom": 9.65, "magnetic_order": "ferromagnetic", "kind_of_order_is_decided_in_this_method": false, "net_moment_μB_per_formula_unit": 5.0, "covalent_groups_of_non_metals_per_formula_unit": {"C10H8N2": 1, "H2O": 2, "C8F4O4": 1}, "dimensions_of_bonding": 2, "is_polar": false, "nearest_neighbours_Å": {"H–O": 0.98, "H–C": 1.08, "C–O": 1.25, "C–F": 1.34, "N–C": 1.34, "C–C": 1.38, "Mn–O": 2.17}, "neighbours": {"N": "2 C at 1.34 Å (117° apart) and 1 Mn at 2.27 Å", "H1, H2, H3 and H4": "1 C at 1.08 Å", "H5 and H6": "1 O at 0.98 Å, facing 1 O at 1.75 to 1.78 Å (O–H···O 158 to 166°)", "Mn": "4 O (2 at 2.17 and 2 at 2.19 Å) and 2 N at 2.27 Å [MnO₄N₂ octahedron, angles 86 to 94°]", "C1 and C7": "3 C at 1.39 to 1.51 Å", "C2 and C5": "1 H at 1.08 Å and 2 C at 1.38 to 1.40 Å (C–C–C 120°)", "C3 and C4": "1 H at 1.08 Å, 1 N at 1.34 Å and 1 C at 1.38 Å (N–C–C 123 to 124°)", "C6": "2 O at 1.25 and 1.26 Å (127° apart) and 1 C at 1.51 Å", "C8 and C9": "1 F at 1.34 Å and 2 C at 1.39 Å", "O1": "1 C at 1.26 Å and 1 Mn at 2.17 Å (C–O–Mn 130°)", "O2": "2 H at 0.98 Å (104° apart) and 1 Mn at 2.19 Å", "O3": "1 C at 1.25 Å", "F1 and F2": "1 C at 1.34 Å"}, "lowest_mixture_of_other_formulas": [{"formula": "C", "share_of_atoms": 0.372}, {"formula": "NH4HCO3", "space_group": "Pccn", "share_of_atoms": 0.233, "formation_energy_eV_per_atom": -0.965, "structure_is_from": "the Materials Project"}, {"formula": "NH4MnF3", "space_group": "Pnma", "share_of_atoms": 0.209, "formation_energy_eV_per_atom": -1.636, "structure_is_from": "the Materials Project"}, {"formula": "(H3O)F", "space_group": "Pnma", "share_of_atoms": 0.116, "formation_energy_eV_per_atom": -1.363, "structure_is_from": "the Materials Project"}, {"formula": "CO2", "space_group": "Pa-3", "share_of_atoms": 0.07, "formation_energy_eV_per_atom": -1.384, "structure_is_from": "the Materials Project"}], "energy_above_that_mixture_meV_per_atom": 283}, "measured": ["The calculation began from the structure of COD 4334092 (Inorganic Chemistry, 2013, doi:10.1021/ic301579g).", "Measured: volume 10.73 Å³/atom (291 K, diffraction)."], "notes_on_the_results": {"notes": ["DFT reaches this structure both by itself and after a learned potential has taken the relaxation's first steps. No distortion of lower symmetry was looked for, except any that an order of spins or orbitals brings, so the crystal may be unstable against one.", "Another state ties with parallel spins, which are shown by convention.", "The lowest orders that were compared lie within 1 meV per magnetic atom of each other, so in this method the crystal would order only below about 10 K, if at all, unless other pairs of spins couple more strongly.", "Its volume ends 10% smaller than in the measured structure from which it began. The calculation leaves out thermal and zero-point expansion.", "The strongest bonds, judged by their lengths, form layers, and the shortest contact between those is H–O at 1.75 Å. Between atoms other than H it is O–O at 2.71 Å.", "The formation energy is relative to N₂ molecules, H₂ molecules, antiferromagnetic δ-Mn (lower in r²SCAN+rVV10 than its usual form), graphite, O₂ molecules and F₂ molecules.", "The magnetic order is undecided, since the lowest states are too close to rank with confidence.", "The band gap is indirect, from the zone-boundary point k = (0.5, 0.5, 0) to the zone-boundary point k = (0, 0.5, −0.5). Both edges of the gap belong to the majority spin. The least direct gap within one spin lies at the zone-boundary point k = (0, 0.5, −0.5). Here k is in the reciprocal axes of the conventional cell."]}, "run_times": {"relaxation_and_ground_state": ["The learned potential PET-OMat, first guess at the structure, which DFT may not use (43 atoms): 22 s on 4 vCPUs (Intel Xeon).", "r²SCAN+rVV10 single point, 20 runs (spin-polarised): from 9 s (43 atoms, 24 k-points, light settings) to 34 s (86 atoms, 36 k-points, light settings) on 16 vCPUs (AMD EPYC), summing to 6.2 min.", "r²SCAN+rVV10 relaxation, 9 runs (spin-polarised): from 15 s (43 atoms, 24 k-points, 2 steps) to 1.7 min (86 atoms, 12 k-points, 17 steps) on 16 vCPUs (AMD EPYC), summing to 6.6 min.", "r²SCAN+rVV10 single point with band energies, 2 runs (43 atoms, 120 k-points, spin-polarised): 48 s (bands at 83 k-points) and 62 s (bands at 107 k-points) on 16 vCPUs (AMD EPYC).", "Together these used 3.9 vCPU-hours."]}}